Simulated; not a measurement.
{"formula": "Y2NbMnSi2", "space_group": "P-4m2", "property": "optical response and colour of a metal", "method": {"name": "r²SCAN", "program": "dft", "known_error": "In our tests on 21 metals, its reflectance near 633 nm missed the measured one by 4 percentage points in the median, but by 19 to 28 in copper, TiN and AuAl₂, and in an earlier test by 38 in VN."}, "notes": ["The spectrum is that of independent particles, without local fields or spin–orbit coupling. The free electrons' damping isn't calculated, but taken as 0.1 eV. The transitions between bands are smeared by 0.1 eV, and their lifetimes, which would smooth peaks and dips, are left out.", "A reflectance is a flat surface's at normal incidence, and the colour is that of its mirror reflection in daylight. They and ε are means over polarisations. The film is free-standing and has that mean ε, and the sunlight is AM1.5G. The sphere is far smaller than the wavelength, and a value for a range is a mean over photon energy. The dip is the lowest clear local minimum from 390 to 750 nm, and its place is only rough.", "These are the figures of the magnetic order that is given, and can change much with that order. The plasma energy and colour can be far off if the moments are false.", "The lowest plasmon is taken as the first energy at which ε₁ rises through zero with an ε₂ under 2, or under 5 if that zero is sharp. The strongest peak of energy loss can lie far higher. Over 8 eV ε₁ often grazes zero, so the plasmon can be many eV wide, and another zero could have counted. Its energy hasn't been tested against measurement.", "The remaining notes are on the crystal's structure and ground state.", "r²SCAN can give a metal moments that are too large, or that the real one lacks, and can choose the wrong order."], "values": {"unscreened_plasma_energy_of_free_electrons_eV": 2.18, "least_unscreened_plasma_energy_over_polarisations_eV": 2.13, "polarisation_of_plasmon_and_onset": "none, as they are those of the mean ε", "lowest_plasmon_eV": 15.95, "interband_onset_eV": null, "reflectance_percent": {"450 nm": 48, "550 nm": 47, "633 nm": 44, "650 nm": 44}, "permittivity_at_633_nm": {"ε1": 8.2, "ε2": 16}, "dip_in_reflectance": {"wavelength_nm": 660, "reflectance_percent": 44}, "interband_ε2": {"0.5 eV": 36, "0.75 eV": 45, "1 eV": 32, "1.25 eV": 21, "1.5 eV": 17, "2 eV": 16, "3 eV": 13, "5 eV": 9.0}, "colour_CIELAB": {"L*": 74, "a*": -1, "b*": -1, "C*": 1}, "sunlight_absorbed_by_an_opaque_piece_percent": 50, "daylight_through_a_10_nm_film_percent": 26, "width_of_hyperbolic_range_eV": 0.0, "absorption_of_a_small_sphere_in_water_um2_per_um3": {"400 to 700 nm": 14, "700 to 1350 nm": 6.2}, "mean_interband_ε2_from_800_to_2500_nm": 30}, "structure": {"cell": {"a": 3.992, "c": 7.547}, "sites": [["Y", "2g", 0, 0.5, 0.3462], ["Nb", "1a", 0, 0, 0], ["Mn", "1b", 0.5, 0.5, 0], ["Si", "2g", 0, 0.5, 0.7699]], "relaxed_in": "r²SCAN", "starting_structure": "a calculated one from the Open Quantum Materials Database"}, "ground_state": {"method": "r²SCAN", "program": "dft", "energy_above_hull_meV_per_atom": 58, "magnetic_order": "ferromagnetic"}, "notes_on_the_results": {"notes": ["The free electrons' plasma energy is 2.18 eV (2.1 across c and 2.3 along c). The mean ε₁ first rises through zero at 0.28 eV, but with an ε₂ of 48 that is too damped to count as a plasmon. The lowest zero that is sharp, or has little loss, is the plasmon at 15.95 eV.", "Up to 8 eV, the mean ε₂ of the transitions between bands has a local peak of 45 at 0.8 eV. It is already over 1 at 0.3 eV, the lowest energy that is looked at, so no onset is given. A clear window, in which it stays under 1 just above the plasmon, is looked for only where the plasmon lies under 5 eV.", "At 633 nm, depending on the polarisation, it reflects 46% across c and 42% along c, a contrast of 4 points.", "The absorption of a small sphere of it in water has no strong, clear peak between 0.5 and 5 eV, but rises to 52 μm² per μm³ by 5 eV. The sphere's plasmon needs ε₁ near −3.5 and a small ε₂.", "From 5.29 eV to 6.09 eV, ε₁ is negative for one polarisation and positive for another, and that is the widest of several such stretches. But to count as hyperbolic it has to be larger in size than ε₂ in both, and no such range is 0.05 eV wide. Within that stretch it comes nearest at 5.56 eV, where ε is −1.0 + 6.6i across c and 1.1 + 6.9i along c."]}, "run_times": {"this_property": ["r²SCAN single point with independent-particle optics (6 atoms, 810 k-points, 405-point k-mesh for the optics, 87 bands, k·p interpolation between the k-points, spin-polarised): 1.8 min on 4 vCPUs (AMD EPYC)."]}}